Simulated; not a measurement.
{"reaction": "[Mg(H₂O)₆]²⁺ + C₂O₄²⁻ ⇌ [Mg(C₂O₄)(H₂O)₄] + 2 H₂O", "what": "Binding of C₂O₄²⁻, to give Mg(II) with 1 × oxalate, at a net charge of 0", "ligand": {"name": "oxalate", "as_a_neutral_molecule": "C₂H₂O₄", "SMILES_without_its_movable_protons,_and_with_its_donors_numbered": "[O-:1]C(=[O:2])C([O-:3])=[O:4]"}, "about": "An equilibrium in water at 25 °C and infinite dilution, of the sort that decides what wet etches, cleans and polishes dissolve and keep in solution. A complex here has one central atom, and is given in its lowest form found, with whatever number of bound waters that has. Ions and ligands are crossed to fill series, so many of these species would really precipitate, polymerise or react further, or form too slowly to be seen, and none of that is considered.", "series": ["Binding of C₂O₄²⁻, to give M(II) with 1 × oxalate, at a net charge of 0", "Binding of L, with a charge of −2, to give Mg(II) with 1 × L, at a net charge of 0", "Binding of C₂O₄²⁻, to give Mg(II) with n × oxalate, at a net charge of +2 − 2n"], "method": {"solvent": "There are two models of the water, both inside a continuum. The fuller one gives each solute 12 explicit outer waters, beyond any that are bound to its centre. The other has no outer waters. The continuum has no hydrogen bonds, and hydrates small or highly charged ions too weakly, so without outer waters a reaction that neutralises charge is often too favourable by many powers of ten.", "structures": "The learned potential OrbMol-v2, with a cheap continuum and corrections from DFT, searched the number of bound waters, the donors, the protons' places, the shape and the conformation. The lowest forms were then relaxed in B3LYP-D4 by PySCF, in C-PCM water with SMD's radii, with def2-SVP on H to F, def2-TZVP on heavier atoms (less the main groups' f functions), and diffuse functions on N, chalcogens and halogens. They were ranked by their free energy in ωB97M-V, the main method, less 8 kJ/mol for each bound water, which is our estimate of its gain from outer waters. The lowest was given outer waters, as were any close second and any likely form with one or two more bound waters, which may last only among outer ones. The lowest of those was then taken, by that method and the potential's vibrations, or by DFT's own where those were in doubt. It's used in every method. The model with no outer waters uses the form from which that cluster was begun, which needn't be its own lowest. Except under its clusters, a species is described below as it is with no outer waters.", "outer_waters": "The learned potential searched about 250 arrangements of the outer waters on that form, and B3LYP-D4 relaxed the whole of the likeliest cluster in which the solute keeps its protons and ligands. Its vibrations are from one-sided differences of DFT's forces, less the potential's estimate of their anharmonic error. A solute X has the chemical potential of X(H₂O)₁₂, less that of (H₂O)₁₂ at a twelfth of the liquid's concentration. One minimum so stands for the liquid's many arrangements. Bound waters may come off as it relaxes, which leaves more than 12 outer ones, and those further ones are subtracted at water's own chemical potential. The solute's conformation isn't searched again among the waters, so it may keep an inner hydrogen bond that they would really open. A free ligand, or an ion with only water's ligands, usually has the mean of two or three independent searches. Any CCSD(T) value with outer waters is ωB97M-V's, plus what CCSD(T) changes in the reaction without them, in which each proton is for this counted as H₃O⁺ less H₂O. There is none if a species has another form among the waters.", "free_energies": "All methods share the terms for nuclear motion: a rigid rotor with B3LYP-D4's unscaled harmonic vibrations, from differences of its forces, with Grimme's free-rotor entropy for modes under about 100 cm⁻¹. Small imaginary wavenumbers, which waters' nearly free turns often give, count as real. The terms include the spin's multiplicity and the symmetry number, which for a complex and its clusters is that of its donors on the nearest ideal polyhedron, halved if it's chiral and its ligand isn't. A linear complex has the whole molecule's, if that is larger. Other forms, conformers and orbital degeneracy aren't counted. Solutes are at 1 mol/L, and water is the pure liquid.", "energies": "Final energies are single points by PySCF, in the def2-TZVPD basis with density fitting, in SMD's continuum of water at 25 °C, with SMD18's radii for Br and I and at least 2 Å for each metal. Elements past Kr have def2's scalar-relativistic core potentials, and there is no other relativity, no spin–orbit coupling and no counterpoise correction. The second continuum is C-PCM, with 1.2 times the van der Waals radii (1.32 Å for H, and at least 2.4 Å for metals) and no surface tensions. The values in a vacuum are on the same structures. There most ions with two or more negative charges don't bind their last electrons, which only the basis holds in.", "water": "With outer waters, a water molecule's chemical potential is the step from (H₂O)₁₂ to (H₂O)₁₃, by the means of about 16 searches of each. Without them, it's that of one molecule in the continuum, at 55.34 mol/L.", "properties": "Charges, spins and Wiberg's bond orders are of ωB97M-V's orbitals in SMD, in intrinsic atomic orbitals that are built on the free atoms' Hartree–Fock orbitals. The frontier levels are that calculation's too, where the lowest empty one is often a diffuse state, and the dipole is about the centre of mass.", "tests": "Of 464 species that were searched again with twice the starts, 13 came out over 14 kJ/mol lower with outer waters, which is 2.5 powers of ten in a constant, and 13 as much higher. The largest fall was 25 kJ/mol. Of 925 searches of outer waters on ions that had several, 1 ended over 25 kJ/mol above their middle one, or the lower of two. Such a stray is left out, but wouldn't be noticed in a complex with a ligand, which nearly always has only one. In 189 reactions with no outer waters, ωB97M-V/def2-QZVPPD was 2.9 kJ/mol from the main method on average (4.2% of their free energies' mean size). In 189 reactions with no outer waters, ωB97M-V by Psi4 was 0.9 kJ/mol from the main method on average (1.3% of their free energies' mean size).", "runs": "The runs below include those on rival forms, whose warnings needn't apply to the forms that are used."}, "results": [{"model": "with 12 outer waters", "equation": "[Mg(H₂O)₆]²⁺ + C₂O₄²⁻ ⇌ [Mg(C₂O₄)(H₂O)₄] + 2 H₂O", "known_error": "Against 553 binding constants that were measured, or follow from measured constants, ωB97M-V's values with 12 outer waters were 2.5 powers of ten off on average (50% of their mean size), with a mean error of +1.8. The other methods' average misses were: PBE0-D3(BJ) 3.3, r²SCAN-D4 2.9, CCSD(T) 2.5 (on 131). Between like-charged cases that differ only in the ion or the ligand, the 2741 changes were off by 67% of their measured mean size, and 92% of the 1754 of a power of ten or more had the right sign. Within one oxidation state, the 2708 changes were off by 67% of their measured mean size, and 92% of the 1736 of a power of ten or more had the right sign. The check of ωB97M-V, whose marks were 2 powers of ten, 50% and 85%, was missed. For the 172 with a ligand that we class, like this one, as binding by two donors, the mean error was +2.3, with a standard deviation of 1.8. For the 77 with this case's charges, the mean error was +2.1, with a standard deviation of 2.1. For the 8 with this ion, the mean error was +4.2, with a standard deviation of 4.9. For the 9 with this ligand, the mean error was +1.9, with a standard deviation of 1.5.", "scatter": "Independent searches of one solute's outer waters scatter by about 6 kJ/mol, which here is a standard deviation of about 1.3 in the value.", "log₁₀ K of binding": {"ωB97M-V": 7.5, "PBE0-D3(BJ)": 7.1, "r²SCAN-D4": 6.7}, "agreement": "The 3 methods agree in sign, and span 0.8, or 11% of ωB97M-V's value. They share the structures and the model of the water, whose errors aren't in that spread."}, {"model": "with no outer waters", "equation": "[Mg(H₂O)₆]²⁺ + C₂O₄²⁻ ⇌ [Mg(C₂O₄)(H₂O)₄] + 2 H₂O", "known_error": "Against 553 binding constants that were measured, or follow from measured constants, ωB97M-V's values with no outer waters were 9.3 powers of ten off on average (185% of their mean size), with a mean error of +9.3. The other methods' average misses were: PBE0-D3(BJ) 10.0, r²SCAN-D4 10.1, LC-ωPBE-D3(BJ) 10.4, CCSD(T) 9.1 (on 188). Between like-charged cases that differ only in the ion or the ligand, the 2741 changes were off by 121% of their measured mean size, and 93% of the 1754 of a power of ten or more had the right sign. Within one oxidation state, the 2708 changes were off by 120% of their measured mean size, and 93% of the 1736 of a power of ten or more had the right sign. The check of ωB97M-V, whose marks were 2 powers of ten, 50% and 85%, was missed. For the 172 with a ligand that we class, like this one, as binding by two donors, the mean error was +9.8, with a standard deviation of 4.6. For the 77 with this case's charges, the mean error was +10.2, with a standard deviation of 3.4. For the 8 with this ion, the mean error was +10.5, with a standard deviation of 6.7. For the 9 with this ligand, the mean error was +8.8, with a standard deviation of 1.9.", "log₁₀ K of binding": {"ωB97M-V": 12.3, "PBE0-D3(BJ)": 11.8, "r²SCAN-D4": 11.8, "LC-ωPBE-D3(BJ)": 12.4}, "agreement": "The 4 methods agree in sign, and span 0.6, or 5% of ωB97M-V's value. They share the structures and the model of the water, whose errors aren't in that spread.", "in_another_continuum": {"ωB97M-V in C-PCM": 17.7}}], "free_energy's_parts_kJ_per_mol": {"ωB97M-V energy in a vacuum": -1429.6, "ωB97M-V SMD solvation": 1369.9, "B3LYP-D4 nuclear motion, with spin and symmetry": -10.2, "total with no outer waters": -70.0, "ωB97M-V change to the model with outer waters": 27.4, "total with 12 outer waters": -42.6}, "species": [{"species": "[Mg(H₂O)₆]²⁺", "spin": "singlet", "coordination_number": 6, "shape": "octahedral", "bonds_to_the_centre": [{"donor": "H₂O", "B3LYP-D4_lengths_Å": [2.085, 2.085, 2.086, 2.086, 2.086, 2.086], "ωB97M-V_bond_orders": [0.09, 0.09, 0.09, 0.09, 0.09, 0.09]}], "ωB97M-V_charges_e": {"Mg": 1.67, "H₂O, on average": 0.06}, "most_positive_proton": {"on": "O", "ωB97M-V_charge_e": 0.436, "B3LYP-D4_bond_length_Å": 0.97}, "ωB97M-V_levels_eV": {"highest filled": -12.231, "lowest empty": 0.372}, "ωB97M-V_dipole_D": 0.16, "ωB97M-V_SMD_solvation_energy_kJ_per_mol": -878.1, "B3LYP-D4_zero_point_energy_kJ_per_mol": 380.1, "B3LYP-D4_symmetric_stretch_of_the_bonds_to_the_centre_cm⁻¹": 332, "symmetry_number": 24, "searched": {"relaxations by the learned potential": 264, "constitutions ranked by DFT": 9, "forms that DFT began to relax": 6}, "other_forms": [{"form": "[Mg(H₂O)₅]²⁺", "spin": "singlet", "shape": "trigonal bipyramidal", "donors": {"H₂O": 5}, "free_energy_above_it_with_no_outer_waters_kJ_per_mol": {"ωB97M-V": 18.7, "PBE0-D3(BJ)": 16.6, "r²SCAN-D4": 20.1, "LC-ωPBE-D3(BJ)": 15.7}}], "its_clusters_with_outer_waters": [{"hydrogen_bonds_given_to_the_outer_waters": 10, "hydrogen_bonds_taken_from_them": 3, "ωB97M-V_charge_on_them_e": 0.54, "B3LYP-D4_bonds_to_the_centre_Å": {"H₂O": [2.044, 2.091, 2.097, 2.108, 2.116, 2.134]}, "ωB97M-V_chemical_potential_less_that_with_no_outer_waters_kJ_per_mol": -10.9}, {"hydrogen_bonds_given_to_the_outer_waters": 11, "hydrogen_bonds_taken_from_them": 4, "ωB97M-V_charge_on_them_e": 0.52, "B3LYP-D4_bonds_to_the_centre_Å": {"H₂O": [2.077, 2.101, 2.101, 2.102, 2.118, 2.119]}, "ωB97M-V_chemical_potential_less_that_with_no_outer_waters_kJ_per_mol": -5.4}, {"hydrogen_bonds_given_to_the_outer_waters": 11, "hydrogen_bonds_taken_from_them": 4, "ωB97M-V_charge_on_them_e": 0.55, "B3LYP-D4_bonds_to_the_centre_Å": {"H₂O": [2.08, 2.086, 2.103, 2.107, 2.119, 2.124]}, "ωB97M-V_chemical_potential_less_that_with_no_outer_waters_kJ_per_mol": -5.2}]}, {"species": "C₂O₄²⁻", "spin": "singlet", "ωB97M-V_most_negative_donor's_charge_e": -0.78, "ωB97M-V_levels_eV": {"highest filled": -8.676, "lowest empty": 1.176}, "ωB97M-V_dipole_D": 0.0, "ωB97M-V_SMD_solvation_energy_kJ_per_mol": -932.7, "B3LYP-D4_zero_point_energy_kJ_per_mol": 61.3, "symmetry_number": 4, "searched": {"relaxations by the learned potential": 176, "constitutions ranked by DFT": 1, "forms that DFT began to relax": 2}, "its_clusters_with_outer_waters": [{"hydrogen_bonds_given_to_the_outer_waters": 0, "hydrogen_bonds_taken_from_them": 8, "ωB97M-V_charge_on_them_e": -0.58, "ωB97M-V_chemical_potential_less_that_with_no_outer_waters_kJ_per_mol": -24.8}, {"hydrogen_bonds_given_to_the_outer_waters": 0, "hydrogen_bonds_taken_from_them": 8, "ωB97M-V_charge_on_them_e": -0.53, "ωB97M-V_chemical_potential_less_that_with_no_outer_waters_kJ_per_mol": -19.6}, {"hydrogen_bonds_given_to_the_outer_waters": 0, "hydrogen_bonds_taken_from_them": 8, "ωB97M-V_charge_on_them_e": -0.59, "ωB97M-V_chemical_potential_less_that_with_no_outer_waters_kJ_per_mol": -25.5}]}, {"species": "[Mg(C₂O₄)(H₂O)₄]", "spin": "singlet", "coordination_number": 6, "shape": "octahedral", "opposite_each_other": ["H₂O and H₂O", "H₂O and carboxyl O of C₂O₄", "H₂O and carboxyl O of C₂O₄"], "bonds_to_the_centre": [{"donor": "carboxyl O of C₂O₄", "B3LYP-D4_lengths_Å": [2.044, 2.054], "ωB97M-V_bond_orders": [0.1, 0.1]}, {"donor": "H₂O", "B3LYP-D4_lengths_Å": [2.085, 2.091, 2.11, 2.111], "ωB97M-V_bond_orders": [0.09, 0.09, 0.09, 0.09]}], "ωB97M-V_charges_e": {"Mg": 1.65, "C₂O₄": -1.86, "H₂O, on average": 0.05}, "most_positive_proton": {"on": "O", "ωB97M-V_charge_e": 0.435, "B3LYP-D4_bond_length_Å": 0.971}, "ωB97M-V_levels_eV": {"highest filled": -9.579, "lowest empty": 0.501}, "ωB97M-V_dipole_D": 29.95, "ωB97M-V_SMD_solvation_energy_kJ_per_mol": -379.3, "B3LYP-D4_zero_point_energy_kJ_per_mol": 322.3, "symmetry_number": 2, "searched": {"relaxations by the learned potential": 440, "constitutions ranked by DFT": 45, "forms that DFT began to relax": 9}, "other_forms": [{"form": "[Mg(C₂O₄)(H₂O)₃]", "spin": "singlet", "shape": "trigonal bipyramidal", "donors": {"carboxyl O of C₂O₄": 2, "H₂O": 3}, "free_energy_above_it_with_no_outer_waters_kJ_per_mol": {"ωB97M-V": 13.1, "PBE0-D3(BJ)": 10.0, "r²SCAN-D4": 14.9, "LC-ωPBE-D3(BJ)": 9.8}}, {"form": "[Mg(C₂O₄)(H₂O)₅]", "spin": "singlet", "shape": "octahedral", "donors": {"carboxyl O of C₂O₄": 1, "H₂O": 5}, "free_energy_above_it_with_no_outer_waters_kJ_per_mol": {"ωB97M-V": 33.0, "PBE0-D3(BJ)": 29.3, "r²SCAN-D4": 26.6, "LC-ωPBE-D3(BJ)": 36.4}}], "B3LYP-D4_harmonic_wavenumbers_cm⁻¹": "11 51 57 76 85 97 111 119 129 137 148 151 163 197 218 233 243 280 282 299 302 347 386 389 403 491 496 501 509 510 526 577 777 859 896 1335 1441 1576 1580 1582 1583 1655 1656 3763 3764 3764 3768 3837 3838 3839 3843", "B3LYP-D4_atoms_Å": "Mg 0.000 0.000 0.000; O -1.251 1.293 -0.971; C -0.791 2.469 -1.151; O -1.378 3.405 -1.715; C 0.662 2.700 -0.584; O 1.180 1.681 -0.023; O 1.190 3.815 -0.714; O -0.865 0.501 1.859; O -1.300 -1.637 -0.041; O 1.483 -1.040 1.032; O 0.779 -0.700 -1.833; H -1.802 0.752 1.882; H -1.690 -1.989 0.774; H 2.403 -0.749 0.930; H 0.224 -0.616 -2.624; H 1.175 -1.585 -1.886; H -0.729 -0.068 2.633; H -1.131 -2.404 -0.609; H 1.510 -2.010 1.001", "its_clusters_with_outer_waters": [{"hydrogen_bonds_given_to_the_outer_waters": 8, "hydrogen_bonds_taken_from_them": 5, "ωB97M-V_charge_on_them_e": 0.16, "B3LYP-D4_bonds_to_the_centre_Å": {"carboxyl O of C₂O₄": [2.065, 2.097], "H₂O": [2.065, 2.076, 2.105, 2.117]}, "ωB97M-V_chemical_potential_less_that_with_no_outer_waters_kJ_per_mol": -21.2}], "the_first_cluster's_B3LYP-D4_atoms_Å": "Mg 0.000 0.000 0.000; O -1.454 1.191 -0.854; C -1.248 2.445 -0.842; O -1.872 3.294 -1.499; C -0.076 2.891 0.099; O 0.573 1.924 0.606; O 0.139 4.099 0.290; O -1.066 -0.449 1.759; O -0.927 -1.714 -0.717; O 1.746 -0.717 0.839; O 1.083 0.126 -1.814; H -2.053 -0.367 1.685; H -0.924 -2.493 -0.126; H 2.074 -0.299 1.656; H 0.516 0.278 -2.606; H 1.539 -0.726 -1.991; H -0.802 -0.034 2.620; H -0.843 -2.029 -1.646; H 1.926 -1.689 0.866; O -0.661 -3.221 1.603; H -0.833 -2.292 1.882; H -1.347 -3.762 2.022; O -0.201 0.685 4.068; H 0.694 0.947 3.743; H -0.039 0.019 4.754; O -3.825 0.019 -1.354; H -3.630 -0.846 -1.744; H -2.941 0.459 -1.264; O -0.826 5.836 -3.683; H -0.495 6.646 -4.098; H -0.836 6.036 -2.717; O -0.913 6.293 -0.952; H -0.319 6.997 -0.652; H -0.577 5.471 -0.517; O 2.096 1.342 2.748; H 2.809 1.936 3.026; H 1.648 1.779 1.982; O 1.904 -2.547 -2.215; H 2.623 -2.840 -2.794; H 1.079 -2.648 -2.742; O 1.928 -3.395 0.478; H 1.012 -3.524 0.801; H 1.852 -3.231 -0.488; O -0.593 -2.317 -3.357; H -1.199 -2.879 -3.862; H -0.680 -1.402 -3.723; O -3.759 -0.267 1.419; H -3.885 -0.229 0.440; H -4.214 -1.076 1.702; O -2.842 1.857 -3.677; H -3.473 1.242 -3.267; H -2.567 2.436 -2.925; O -0.594 0.333 -4.021; H -0.201 0.593 -4.868; H -1.414 0.887 -3.921"}], "run_times": ["a search by a learned potential (OrbMol-v2, with a cheap continuum), with single points by B3LYP-D4 in C-PCM water in PySCF, 3 runs (3 to 22 atoms): 18 to 225 s each on 8 vCPUs (AMD EPYC).", "relaxation of the likeliest forms by B3LYP-D4 in C-PCM water, in PySCF, 3 runs (16 to 22 atoms): 117 to 642 s each on 8 vCPUs (AMD EPYC).", "a search by a learned potential (OrbMol-v2, with a cheap continuum), with single points and forces by B3LYP-D4 in C-PCM water in PySCF (22 atoms): 144 s on 8 vCPUs (Intel Xeon).", "relaxation of the likeliest forms by B3LYP-D4 in C-PCM water, in PySCF, 2 runs (3 to 6 atoms): 17 to 27 s each on 4 vCPUs (AMD EPYC).", "vibrations by B3LYP-D4 in C-PCM water, in PySCF, 2 runs (3 to 6 atoms): 5 to 36 s each on 4 vCPUs (AMD EPYC).", "def2-TZVPD single points in PySCF, in four functionals in SMD water, and in ωB97M-V also in C-PCM and a vacuum, 10 runs (3 to 22 atoms): 11 to 576 s each on 4 vCPUs (AMD EPYC).", "vibrations by B3LYP-D4 in C-PCM water, in PySCF, 5 runs (16 to 22 atoms): 158 to 481 s each on 16 vCPUs (AMD EPYC, Intel Xeon).", "a search of outer waters by a learned potential (OrbMol-v2, with a cheap continuum), 7 runs (42 to 55 atoms): 415 to 1,400 s each on 32 vCPUs (AMD EPYC, Intel Xeon).", "relaxation with outer waters by B3LYP-D4 in C-PCM water, in PySCF, 7 runs (42 to 55 atoms): 471 to 2,362 s each on 16 vCPUs (AMD EPYC, Intel Xeon).", "vibrations with outer waters by B3LYP-D4 in C-PCM water, in PySCF, 11 runs (42 to 55 atoms): 1,340 to 2,465 s each on 32 vCPUs (AMD EPYC, Intel Xeon).", "def2-TZVPD single points in PySCF, in three functionals in SMD water, 6 runs (42 to 55 atoms): 539 to 1,024 s each on 16 vCPUs (AMD EPYC, Intel Xeon).", "a search by a learned potential (OrbMol-v2, with a cheap continuum), with single points by B3LYP-D4 in C-PCM water in PySCF (22 atoms): 293 s on 16 vCPUs (AMD EPYC).", "a search by a learned potential (OrbMol-v2, with a cheap continuum), with single points and forces by B3LYP-D4 in C-PCM water in PySCF (22 atoms): 400 s on 16 vCPUs (Intel Xeon).", "def2-TZVPD single points in PySCF, in three functionals in SMD water (55 atoms): 744 s on 32 vCPUs (Intel Xeon)."]}